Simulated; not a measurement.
{"formula": "Sc3CSeF", "space_group": "P2_1/m", "property": "optical response and colour of a metal", "method": {"name": "r²SCAN", "program": "dft", "known_error": "In our tests on 21 metals, its reflectance near 633 nm missed the measured one by 4 percentage points in the median, but by 19 to 28 in copper, TiN and AuAl₂, and in an earlier test by 38 in VN."}, "notes": ["The spectrum is that of independent particles, without local fields or spin–orbit coupling. The free electrons' damping isn't calculated, but taken as 0.1 eV. The transitions between bands are smeared by 0.1 eV, and their lifetimes, which would smooth peaks and dips, are left out.", "A reflectance is a flat surface's at normal incidence, and the colour is that of its mirror reflection in daylight. They and ε are means over polarisations. The film is free-standing and has that mean ε, and the sunlight is AM1.5G. The sphere is far smaller than the wavelength, and a value for a range is a mean over photon energy. The dip is the lowest clear local minimum from 390 to 750 nm, and its place is only rough.", "The lowest plasmon is taken as the first energy at which ε₁ rises through zero with an ε₂ under 2, or under 5 if that zero is sharp. The strongest peak of energy loss can lie far higher. Over 8 eV ε₁ often grazes zero, so the plasmon can be many eV wide, and another zero could have counted. Its energy hasn't been tested against measurement."], "caution": "The crystal's structure or ground state is in some doubt; see the notes after the results.", "values": {"unscreened_plasma_energy_of_free_electrons_eV": 2.53, "least_unscreened_plasma_energy_over_polarisations_eV": 1.38, "polarisation_of_plasmon_and_onset": "in the direction in which the crystal conducts best", "lowest_plasmon_eV": 16.12, "interband_onset_eV": null, "reflectance_percent": {"450 nm": 29, "550 nm": 30, "633 nm": 25, "650 nm": 25}, "permittivity_at_633_nm": {"ε1": 6.3, "ε2": 4.5}, "dip_in_reflectance": {"wavelength_nm": 390, "reflectance_percent": 27}, "interband_ε2": {"0.5 eV": 15, "0.75 eV": 7.9, "1 eV": 8.1, "1.25 eV": 6.8, "1.5 eV": 4.9, "2 eV": 4.4, "3 eV": 6.3, "5 eV": 7.7}, "colour_CIELAB": {"L*": 61, "a*": -6, "b*": -2, "C*": 6}, "sunlight_absorbed_by_an_opaque_piece_percent": 67, "daylight_through_a_10_nm_film_percent": 53, "width_of_hyperbolic_range_eV": 0.18, "absorption_of_a_small_sphere_in_water_um2_per_um3": {"400 to 700 nm": 12, "700 to 1350 nm": 10}, "mean_interband_ε2_from_800_to_2500_nm": 8.0}, "structure": {"cell": {"a": 7.287, "b": 3.471, "c": 7.812, "beta": 99.72}, "sites": [["Sc", "2e", 0.0686, 0.25, 0.3569], ["Sc", "2e", 0.2105, 0.25, 0.946], ["Sc", "2e", 0.6456, 0.25, 0.3521], ["C", "2e", 0.15, 0.25, 0.656], ["Se", "2e", 0.6583, 0.25, 0.7054], ["F", "2e", 0.623, 0.25, 0.0763]], "relaxed_in": "r²SCAN", "starting_structure": "a calculated one from the Alexandria database"}, "ground_state": {"method": "r²SCAN", "program": "dft", "energy_above_hull_meV_per_atom": 60, "magnetic_order": "none", "kind_of_order_is_decided_in_this_method": false}, "notes_on_the_results": {"notes": ["The free electrons' plasma energy is 2.53 eV (3.5 along b, 2.2 at 7° from a and 1.4 nearly perpendicular to the ab plane). The plasmon is given for light polarised in the direction in which the crystal conducts best. That polarisation's ε₁ first rises through zero at 1.24 eV, but with an ε₂ of 4.4 that is too damped to count as a plasmon. With such a loss a zero counts only if its width is under a fifth of its energy, and this one's width is 0.60 eV. The lowest zero that is sharp, or has little loss, is the plasmon at 16.12 eV.", "Up to 8 eV, the mean ε₂ of the transitions between bands has local peaks of 8.0 at 2.6 eV and 8.7 at 4.6 eV. For light polarised in the direction in which the crystal conducts best, the ε₂ of the transitions between bands is already over 1 at 0.3 eV, the lowest energy that is looked at, so no onset is given. A clear window, in which it stays under 1 just above the plasmon, is looked for only where the plasmon lies under 5 eV.", "At 633 nm, depending on the polarisation, the reflectance runs from 22 to 28%, a contrast of 6 points.", "Between 0.5 and 5 eV, a small sphere of it in water absorbs with its most prominent peak at 1.07 eV, where its cross-section for each volume is 12 μm² per μm³ and ε is −2.6 + 5.0i for the polarisation that absorbs most. By 5 eV that cross-section has risen further, to 49. The sphere's plasmon needs ε₁ near −3.5 and a small ε₂.", "From 0.71 eV to 0.89 eV the crystal is hyperbolic: ε₁ is negative for one polarisation and positive for another, and in both larger in size than ε₂. The loss matters least at 0.80 eV, where ε is −13 + 6.8i along b and 12 + 10i nearly perpendicular to the ab plane. Its lower end is set by the positive ε₁, and just beyond it ε is 9.5 + 9.6i nearly perpendicular to the ab plane. Its upper end is set by the positive ε₁, and just beyond it ε is 13 + 13i nearly perpendicular to the ab plane.", "The remaining notes are on the crystal's structure and ground state.", "The magnetic order is undecided, since the lowest states are too close to rank with confidence."]}, "run_times": {"this_property": ["r²SCAN single point with independent-particle optics (12 atoms, 294 k-points, 147-point k-mesh for the optics, 151 bands, k·p interpolation between the k-points): 39 s on 16 vCPUs (AMD EPYC)."]}}